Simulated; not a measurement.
{"formula": "Sc2WRu3", "space_group": "P-3m1", "property": "Mössbauer parameters", "of": {"nucleus": "99Ru"}, "method": {"name": "r²SCAN", "program": "dft", "known_error": "In our tests its isomer shifts missed 11 measured ones by 0.06 mm/s on average, of a range of 1.9."}, "notes": ["The parameters are for atoms at rest. Velocities are for the γ ray of 89.4 keV. The coupling is eQVzz, for the excited level's tabulated quadrupole moment Q of +231 mb (Stone, IAEA, INDC(NDS)-0833, 2021). A site's number counts its element's sites in the structure's order.", "The isomer shift is against Ru metal, from the density at the nucleus by a straight line that is fitted to the measured shifts of 11 sites. Four of those are complex ions, which we calculated in salts of our own choice. We haven't compared this nucleus's calculated couplings with measured ones.", "Spin–orbit coupling is left out, which can move the gradients at and beside W. In our tests it moved some heavy elements' by next to nothing, and Bi's in Bi₂Se₃ by over half."], "caution": "The crystal's structure or ground state is in some doubt; see the notes after the results.", "values": {"sites": {"Ru1": {"isomer_shift_mm_per_s": -0.07, "quadrupole_coupling_mm_per_s": -0.25, "Vzz_1e21_V_per_m2": -3.29, "asymmetry": 0, "Vzz_axis": "along c (towards a neighbouring W)"}, "Ru2": {"isomer_shift_mm_per_s": -0.05, "quadrupole_coupling_mm_per_s": 0.07, "Vzz_1e21_V_per_m2": 0.89, "asymmetry": 0, "Vzz_axis": "along c (towards a neighbouring Sc)"}}, "mean_isomer_shift_mm_per_s": -0.05}, "structure": {"cell": {"a": 4.452, "c": 5.465}, "sites": [["Sc", "2d", "1/3", "2/3", 0.3371], ["W", "1a", 0, 0, 0], ["Ru", "1b", 0, 0, 0.5], ["Ru", "2d", "1/3", "2/3", 0.848]], "relaxed_in": "r²SCAN", "starting_structure": "a guess, made by putting other elements into another crystal's structure, and relaxing or resizing it with learned potentials"}, "ground_state": {"method": "r²SCAN", "program": "dft", "energy_above_hull_meV_per_atom": 6, "magnetic_order": "none"}, "notes_on_the_results": {"notes": ["By Löwdin's projections, Ru1's d orbitals hold 7.48 electrons, and dxy + dx²−y² − (dxz + dyz)/2 − dz² is +0.21, with z along the axis of Vzz; Ru2's d orbitals hold 7.41 electrons, and dxy + dx²−y² − (dxz + dyz)/2 − dz² is −0.12, with z along the axis of Vzz. These counts move charge from anions to cations, so they compare only between sites with like neighbours, and to about 0.03 electron. A positive imbalance makes Vzz more positive, but uneven p orbitals, which aren't counted, often outweigh it.", "The remaining notes are on the crystal's structure and ground state.", "Learned potentials relaxed some other structures of this formula and put them higher, and DFT didn't calculate them, so one may still be lower."]}, "run_times": {"this_property": ["r²SCAN single point with electric field gradients (6 atoms, 3,888 k-points): 13 s on 16 vCPUs (Intel Xeon).", "r²SCAN single point with electric field gradients (6 atoms, 2,304 k-points): 13 s on 4 vCPUs (AMD EPYC).", "r²SCAN single point (6 atoms, 972 k-points): 9 s on 4 vCPUs (AMD EPYC).", "Together these used 4.9 vCPU-minutes."]}}